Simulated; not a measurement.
{"formula": "Ag7ZnF12", "space_group": "R-3", "property": "surface energy and work function", "of": {"face": "(1 1 -2 0)", "termination": "F, with Ag at 0.74 Å beneath it as cut"}, "method": {"name": "r²SCAN on a slab", "program": "dft", "known_error": "In our r²SCAN tests on four faces of Fe and Ni, work functions were 0.25 to 1.0 eV too low, and Fe's mean surface energy matched measurement; other magnets' are untested."}, "notes": ["The slab was started in the crystal's magnetic order, and no other was tried at the face.", "The surface stress is rough: in our test on one face of a metal, it went from 0.8 to 1.9 N/m with the mesh and the thickness.", "The cut isn't flat, but goes round some atoms.", "The cut breaks 7.6 Ag–F (2.19 Å) bonds per nm², for the two new faces together.", "The slab is bare and stoichiometric. A learned potential (PET-OMat) chose its cut and starting positions, from which r²SCAN relaxed it. A reconstruction may have been missed, and no other thickness was tried.", "The remaining notes are on the crystal's structure and ground state.", "Without a U, r²SCAN can turn an insulating oxide or halide with moments into a metal.", "r²SCAN can give a metal moments that are too large, or that the real one lacks, and can choose the wrong order."], "caution": "Some of these results are doubtful; see the notes after them.", "structure": {"cell": {"a": 15.496, "c": 5.872}, "sites": [["Ag", "3a", 0, 0, 0], ["Ag", "18f", 0.0764, 0.246, 0.5065], ["Zn", "3b", 0, 0, 0.5], ["F", "18f", 0.0463, 0.603, 0.0212], ["F", "18f", 0.0461, 0.9235, 0.6989]], "relaxed_in": "r²SCAN", "starting_structure": "a calculated one from the Alexandria database", "slab": {"atoms": 40, "thickness_A": 15.5, "surface_cell": {"a": 5.87, "b": 9.16, "gamma": 77.7}}}, "values": {"surface_energy_J_per_m2": 0.3, "work_function_eV": 6.6, "tensile_surface_stress_averaged_over_directions_N_per_m": 0.0, "outer_atoms_move_out_from_slab_middle_A": {"F": 0.04}}, "ground_state": {"method": "r²SCAN", "program": "dft", "energy_above_hull_meV_per_atom": 94, "magnetic_order": "ferromagnetic"}, "notes_on_the_results": {"notes": ["The atoms of so soft a crystal can stay where the learned potential left them, with forces under the limit, so the outer atoms' moves are unsure.", "The remaining notes are on the crystal's structure and ground state.", "The ground state's Fermi level lies about 0.6 eV below a gap of about 1.4 eV, with 3 holes between them for every 20 atoms."]}, "run_times": {"this_property": ["The learned potential PET-OMat, first guess at the structure, which DFT may not use (20 atoms): 9 s on 4 vCPUs (AMD EPYC).", "The learned potential PET-OMat, screening and relaxations of candidate slabs, 4 runs: from 2.3 min (at most 96 atoms, 1 face) to 11 min (at most 96 atoms, 12 faces) on 16 vCPUs (AMD EPYC), summing to 21 min.", "r²SCAN relaxation in a fixed cell, 5 runs (spin-polarised, cell with vacuum): from 2.4 min (40 atoms, 28 k-points, 7 steps) to 31 min (100 atoms, 12 k-points, 29 steps) on 16 vCPUs (AMD EPYC), summing to 60 min.", "r²SCAN single point, 9 runs (spin-polarised): from 1.8 min (20 atoms, 468 k-points) to 9.2 min (100 atoms, 20 k-points, cell with vacuum) on 16 vCPUs (AMD EPYC), summing to 40 min.", "Together these used 32 vCPU-hours.", "These runs were for 5 cuts of its faces together."]}}